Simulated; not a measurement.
{"material": "amorphous SiO₂/largely crystalline HfO₂ with an oxide layer of 75% Te and 25% Sr", "family": "dipole layers between amorphous silica and largely crystalline hafnia", "design": {"dopant": "Sr", "codopant": "Te", "share": 75}, "added_cations_1e14_per_cm2": {"Sr": 1.81, "Te": 5.44}, "method": "Learned potentials made this structure. NEP89 quenched the two films, and PET-MAD relaxed them, and then, with every mass set to 25 u, melted the middle of the stack at 5000 K, held it at 3200 K for 4.5 ps, cooled it to 1400 K in 9 ps and then to 100 K, and relaxed it. r²SCAN at 500 eV (PAW, Γ point, dipole correction) then relaxed it for up to 12 steps, towards 0.12 eV/Å. Atoms tagged 0 stayed where the potentials put them, and those tagged 2 moved as one body. The undoped stacks' and crystalline oxides' values were calculated beforehand in the DFT code, with the same PAW files. A threshold shift is the vacuum step of a blank, which is the same stack with a layer of HfO₂, less this stack's.", "check_against_measurements": "This method missed its check: for six elements, differences between mean shifts were 0.32 V off, where 0.25 was allowed and predicting no change gives 0.44. That supports a large change's direction, and not its size. The other quantities are unchecked. Measured with Sr alone, in other stacks: the most negative of five caps of unknown dose (Kirsch et al., Applied Physics Letters, 2008), whose shifts were 0.25 to 0.6 V in size (Sivasubramani et al., VLSI Symposium 2007). No measured shift was compared for Te.", "limits": "There is no silicon channel, gate metal or fixed charge, and the layer was put at the interface by hand. The potentials have no explicit long-range electrostatics. PET-MAD's energies favour large dipoles more than r²SCAN's do, so it probably exaggerates differences between layers. The slab's free faces can set its gap. The melt's height is fixed by an assumed volume for each oxide, which the added thickness mostly repeats.", "note": "This is one small glass. Its step scatters from glass to glass by 0.6 to 1.2 V, depending on the layer, so only the mean of many is a prediction. A state's shares are as the DFT code divides it among the atoms, and another division would give other shares.", "zero_of_the_shifts": "The blank only adds HfO₂ to HfO₂, which should shift nothing, yet its vacuum step lies 0.26 ± 0.05 V from that of the stack with no layer, for an unknown cause. So the zero of these shifts is unsure by about that much, and those from the blank were mostly more negative than the measured ones.", "threshold_shift_of_all_cells_V": {"mean": -0.873, "standard_error": 0.079, "cells": 127, "mean_from_the_stack_with_no_layer": -0.61}, "r2SCAN": {"vacuum_step_hafnia_less_silica_eV": -1.039, "slab_gap_eV": 4.094, "highest_filled_state_shares": {"O": 0.76, "Si": 0.0, "Hf": 0.05, "Te": 0.19, "Sr": 0.0}, "lowest_empty_state_shares": {"O": 0.48, "Si": 0.04, "Hf": 0.04, "Te": 0.44, "Sr": 0.0}, "threshold_shift_V": -0.462, "largest_force_left_eV_per_angstrom": 0.103, "dopants": {"Sr": {"effective_coordination_number": 7.27, "oxygen_bond_angstrom": 2.635, "share_of_its_oxygens_on_Si": 0.07, "share_of_its_oxygens_on_Hf": 0.57}, "Te": {"effective_coordination_number": 3.39, "oxygen_bond_angstrom": 1.925, "share_of_its_oxygens_on_Si": 0.05, "share_of_its_oxygens_on_Hf": 0.63}}, "Si_O_Si_bridges": 47, "oxygens_on_one_Si": 2, "O_O_bonds": 0}, "structure_from_the_learned_potentials": {"cell_angstrom": [10.5, 10.5, 30.0], "elements": "O Si O O O O Si O O O Si O O O Si O O Si O Si O Si O O O Si O Si Si O Si Si O O O O Si O O O O O Si O O O O O Si Si Si Si O O O O O O O O Si O O Si Si Si O O Si O Si O O Hf O Hf Hf Hf Hf O Hf O Hf Hf O O Hf O Hf O Hf O Hf O O Hf O O O Hf O Hf O O O O O O O O O O Hf O O O O O O O O O O O Hf Hf Hf O Hf O O Hf O O O O Hf O Hf O Hf O O O O Te Sr O O O Sr O O O O Te O Te Te Te O O O Te O O", "tags": "0101000010011010010001010111010000100011110111101101010110111110100100111122112212211212121122221111122122211221212221111222122111121211122221211111111111111111111111", "positions_angstrom": [[2.121, 7.28, 5.325], [6.748, 9.338, 9.848], [10.264, 1.556, 8.06], [5.163, 5.915, 11.244], [2.691, 8.242, 7.814], [8.355, 8.876, 6.88], [4.831, 10.38, 6.209], [0.05, 10.174, 6.099], [7.368, 2.062, 11.754], [6.27, 8.581, 8.447], [0.687, 0.964, 6.836], [2.986, 9.369, 11.819], [1.225, 2.504, 10.14], [10.127, 7.461, 5.696], [1.812, 8.284, 11.391], [0.096, 8.623, 8.112], [5.405, 4.219, 6.475], [4.816, 4.803, 10.107], [1.073, 3.748, 7.665], [0.381, 2.865, 8.819], [3.674, 9.359, 5.63], [9.623, 4.939, 10.394], [3.021, 3.514, 5.802], [9.221, 7.762, 12.207], [0.8, 4.905, 5.341], [5.774, 7.185, 12.019], [7.11, 6.485, 12.625], [5.972, 1.746, 10.981], [0.868, 6.426, 5.909], [5.441, 3.257, 10.404], [1.425, 3.586, 6.09], [3.498, 0.993, 8.431], [4.831, 1.484, 5.735], [4.603, 10.494, 7.801], [8.377, 9.217, 10.125], [6.742, 6.724, 6.718], [9.913, 8.779, 6.65], [4.023, 2.496, 8.033], [3.236, 0.68, 9.952], [1.618, 4.023, 12.24], [6.23, 10.165, 14.548], [8.512, 6.14, 10.177], [6.857, 8.356, 6.962], [3.183, 4.842, 10.303], [2.024, 6.773, 12.122], [9.539, 3.658, 9.431], [6.046, 8.454, 11.04], [1.055, 6.288, 7.527], [1.944, 5.317, 11.264], [8.49, 6.387, 11.841], [1.317, 7.613, 8.417], [9.344, 9.195, 11.458], [0.813, 2.128, 5.686], [0.479, 9.243, 11.378], [2.126, 0.716, 7.579], [4.77, 1.098, 11.931], [2.142, 1.361, 12.269], [6.137, 9.443, 5.966], [10.088, 2.219, 12.268], [1.806, 7.662, 9.92], [3.302, 0.479, 11.544], [0.658, 5.431, 10.267], [4.941, 7.71, 13.309], [5.452, 5.758, 7.088], [8.646, 1.502, 12.637], [3.242, 7.932, 6.297], [4.287, 6.706, 6.481], [6.318, 0.448, 9.975], [4.372, 2.923, 6.49], [5.309, 5.519, 8.695], [1.112, 2.521, 11.78], [9.775, 4.322, 15.411], [2.506, 1.654, 18.952], [7.967, 5.525, 19.201], [2.553, 3.367, 22.654], [4.304, 4.781, 23.14], [7.787, 0.536, 19.132], [9.594, 3.006, 20.548], [4.303, 10.028, 23.153], [6.058, 5.893, 22.86], [6.074, 8.534, 20.606], [9.552, 3.363, 22.658], [0.803, 4.778, 23.14], [2.524, 8.32, 20.559], [4.316, 9.743, 21.029], [2.553, 0.641, 22.857], [9.495, 8.294, 20.502], [4.302, 8.654, 24.625], [0.827, 0.4, 19.294], [7.799, 3.406, 24.612], [4.298, 0.499, 19.267], [7.542, 3.183, 16.309], [9.554, 2.112, 24.242], [2.552, 8.615, 22.67], [4.3, 3.409, 24.61], [0.804, 10.026, 23.153], [7.832, 1.941, 20.686], [9.607, 4.327, 19.023], [10.321, 10.371, 14.85], [0.744, 5.72, 19.246], [6.041, 9.655, 18.982], [7.805, 4.779, 23.143], [0.803, 6.213, 24.671], [7.791, 9.743, 21.005], [4.304, 0.97, 24.67], [6.05, 3.368, 22.656], [6.051, 8.616, 22.67], [0.809, 1.893, 20.806], [7.562, 7.199, 20.336], [0.804, 0.969, 24.672], [0.806, 3.407, 24.61], [9.419, 9.6, 19.013], [2.554, 7.36, 24.249], [4.201, 4.598, 20.903], [7.809, 6.212, 24.673], [9.553, 0.636, 22.862], [6.055, 0.641, 22.859], [9.582, 6.91, 18.941], [9.189, 6.72, 15.17], [6.161, 4.532, 19.138], [0.759, 9.692, 20.975], [9.555, 5.891, 22.855], [9.551, 8.612, 22.668], [4.303, 6.214, 24.669], [6.11, 3.072, 20.507], [7.802, 10.026, 23.155], [6.054, 2.117, 24.24], [8.82, 10.428, 12.332], [2.506, 3.023, 20.534], [7.901, 4.46, 21.023], [0.836, 5.569, 17.17], [2.554, 2.117, 24.239], [0.762, 7.208, 20.752], [2.552, 5.893, 22.854], [6.408, 7.725, 15.875], [2.516, 6.845, 19.08], [6.788, 1.418, 15.542], [7.804, 0.967, 24.675], [9.555, 7.359, 24.249], [0.804, 8.654, 24.625], [6.055, 7.362, 24.251], [0.816, 4.469, 20.966], [7.799, 8.653, 24.626], [7.78, 5.778, 17.207], [4.973, 2.276, 15.199], [3.582, 2.262, 16.504], [8.718, 8.561, 16.715], [2.064, 1.72, 15.557], [4.492, 7.214, 20.455], [2.595, 9.648, 19.121], [9.966, 2.017, 16.297], [2.557, 4.358, 18.985], [7.768, 0.487, 17.022], [6.03, 1.696, 18.974], [9.309, 4.973, 12.054], [4.1, 5.657, 19.22], [8.233, 1.742, 14.176], [5.149, 8.699, 14.995], [0.48, 6.094, 15.422], [7.93, 4.935, 15.532], [0.766, 8.032, 16.09], [4.242, 0.588, 17.135], [4.295, 2.009, 20.741], [1.399, 9.854, 15.634], [0.76, 0.027, 17.278], [9.628, 1.634, 18.899]]}, "structure_after_r2SCAN": {"cell_angstrom": [10.5, 10.5, 30.0], "elements": "O Si O O O O Si O O O Si O O O Si O O Si O Si O Si O O O Si O Si Si O Si Si O O O O Si O O O O O Si O O O O O Si Si Si Si O O O O O O O O Si O O Si Si Si O O Si O Si O O Hf O Hf Hf Hf Hf O Hf O Hf Hf O O Hf O Hf O Hf O Hf O O Hf O O O Hf O Hf O O O O O O O O O O Hf O O O O O O O O O O O Hf Hf Hf O Hf O O Hf O O O O Hf O Hf O Hf O O O O Te Sr O O O Sr O O O O Te O Te Te Te O O O Te O O", "tags": "0101000010011010010001010111010000100011110111101101010110111110100100111122112212211212121122221111122122211221212221111222122111121211122221211111111111111111111111", "positions_angstrom": [[2.121, 7.28, 5.325], [6.778, 9.308, 9.853], [10.264, 1.556, 8.06], [5.214, 5.879, 11.249], [2.691, 8.242, 7.814], [8.355, 8.876, 6.88], [4.831, 10.38, 6.209], [0.05, 10.174, 6.099], [7.405, 2.057, 11.744], [6.27, 8.581, 8.447], [0.687, 0.964, 6.836], [3.011, 9.346, 11.799], [1.259, 2.5, 10.111], [10.127, 7.461, 5.696], [1.845, 8.259, 11.366], [0.096, 8.623, 8.112], [5.405, 4.219, 6.475], [4.85, 4.782, 10.111], [1.073, 3.748, 7.665], [0.381, 2.865, 8.819], [3.674, 9.359, 5.63], [9.65, 4.927, 10.39], [3.021, 3.514, 5.802], [9.263, 7.754, 12.194], [0.8, 4.905, 5.341], [5.826, 7.145, 12.027], [7.162, 6.448, 12.637], [6.006, 1.723, 10.982], [0.868, 6.426, 5.909], [5.472, 3.232, 10.392], [1.425, 3.586, 6.09], [3.498, 0.993, 8.431], [4.831, 1.484, 5.735], [4.603, 10.494, 7.801], [8.41, 9.16, 10.068], [6.742, 6.724, 6.718], [9.913, 8.779, 6.65], [4.023, 2.496, 8.033], [3.256, 0.655, 9.944], [1.65, 4.001, 12.225], [6.372, 10.062, 14.441], [8.551, 6.135, 10.187], [6.857, 8.356, 6.962], [3.219, 4.827, 10.305], [2.039, 6.753, 12.113], [9.542, 3.646, 9.429], [6.105, 8.411, 11.047], [1.055, 6.288, 7.527], [1.972, 5.297, 11.248], [8.542, 6.368, 11.858], [1.317, 7.613, 8.417], [9.386, 9.156, 11.394], [0.813, 2.128, 5.686], [0.514, 9.21, 11.291], [2.126, 0.716, 7.579], [4.799, 1.073, 11.918], [2.174, 1.348, 12.242], [6.137, 9.443, 5.966], [10.121, 2.201, 12.21], [1.84, 7.604, 9.908], [3.334, 0.456, 11.536], [0.691, 5.39, 10.246], [4.99, 7.673, 13.314], [5.452, 5.758, 7.088], [8.693, 1.46, 12.581], [3.242, 7.932, 6.297], [4.287, 6.706, 6.481], [6.356, 0.416, 9.987], [4.372, 2.923, 6.49], [5.309, 5.519, 8.695], [1.148, 2.502, 11.749], [10.14, 3.975, 15.267], [2.97, 1.308, 18.64], [8.431, 5.182, 18.932], [3.016, 2.981, 22.375], [4.767, 4.395, 22.861], [8.262, 0.175, 18.908], [10.063, 2.651, 20.266], [4.766, 9.642, 22.875], [6.521, 5.507, 22.581], [6.53, 8.171, 20.329], [10.015, 2.977, 22.379], [1.266, 4.392, 22.861], [2.994, 7.97, 20.268], [4.775, 9.376, 20.747], [3.016, 0.255, 22.579], [9.961, 7.927, 20.228], [4.765, 8.268, 24.346], [1.29, 0.034, 19.001], [8.262, 3.02, 24.334], [4.778, 0.168, 18.994], [7.919, 2.924, 16.317], [10.017, 1.726, 23.963], [3.016, 8.229, 22.391], [4.763, 3.023, 24.332], [1.268, 9.64, 22.875], [8.309, 1.585, 20.443], [10.063, 3.975, 18.736], [10.679, 10.053, 14.571], [1.204, 5.373, 18.964], [6.479, 9.307, 18.707], [8.268, 4.393, 22.864], [1.266, 5.827, 24.392], [8.243, 9.374, 20.73], [4.767, 0.584, 24.391], [6.514, 2.982, 22.377], [6.514, 8.23, 22.391], [1.279, 1.517, 20.516], [8.023, 6.845, 20.068], [1.267, 0.583, 24.393], [1.269, 3.021, 24.332], [9.886, 9.241, 18.746], [3.017, 6.974, 23.97], [4.65, 4.233, 20.616], [8.272, 5.826, 24.395], [10.016, 0.25, 22.584], [6.519, 0.255, 22.581], [10.045, 6.551, 18.68], [9.573, 6.347, 14.921], [6.605, 4.206, 18.899], [1.239, 9.322, 20.676], [10.018, 5.505, 22.577], [10.015, 8.226, 22.39], [4.766, 5.828, 24.39], [6.583, 2.727, 20.243], [8.265, 9.64, 22.877], [6.517, 1.731, 23.962], [8.863, 10.403, 12.232], [2.96, 2.664, 20.256], [8.37, 4.097, 20.744], [1.3, 5.286, 16.885], [3.017, 1.731, 23.96], [1.231, 6.844, 20.479], [3.015, 5.507, 22.576], [6.895, 7.577, 15.56], [2.985, 6.492, 18.81], [6.973, 1.215, 15.587], [8.267, 0.581, 24.396], [10.018, 6.973, 23.97], [1.267, 8.268, 24.346], [6.518, 6.976, 23.972], [1.277, 4.096, 20.685], [8.262, 8.267, 24.348], [8.153, 5.533, 16.967], [5.304, 2.323, 15.053], [3.903, 2.103, 16.309], [9.159, 8.282, 16.386], [2.474, 1.415, 15.353], [4.968, 6.834, 20.164], [3.086, 9.302, 18.817], [10.283, 1.646, 16.073], [3.01, 4.011, 18.721], [8.179, 0.158, 16.82], [6.52, 1.362, 18.731], [9.36, 4.95, 12.049], [4.567, 5.298, 18.933], [8.355, 1.6, 14.14], [5.465, 8.54, 15.019], [0.854, 5.717, 15.141], [8.297, 4.574, 15.362], [1.17, 7.695, 15.694], [4.868, 0.502, 16.843], [4.75, 1.645, 20.461], [1.765, 9.515, 15.304], [1.176, -0.374, 16.978], [10.09, 1.275, 18.632]]}, "run_times": ["melt and quench of 2 cells with the learned potential PET-MAD, 64 runs (166 atoms): 2,461 to 4,590 s each on 4 vCPUs (AMD EPYC, Intel Xeon).", "r²SCAN relaxation, 128 runs (166 atoms): 135 to 1,340 s each on 16 vCPUs (AMD EPYC, Intel Xeon).", "HSE06 single point, 3 runs (166 atoms): 553 to 999 s each on 16 vCPUs (AMD EPYC, Intel Xeon)."]}